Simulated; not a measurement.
{"material": "amorphous In₅₈Sn₄₂ oxide", "family": "amorphous oxide semiconductors", "design": {"base": "Sn", "second": "In", "second_percent": 58, "third": null, "third_percent": 0, "fourth": null, "fourth_percent": 0}, "nominal_atomic_percent": {"In": 21.4, "O": 63.1, "Sn": 15.5}, "method": "One cell of this glass, which learned potentials quenched from the melt and DFT then relaxed. One cell's values scatter about the glass's. Springs kept the hot anions from pairing. So fast a quench leaves more disorder than a real glass has, and the composition may really crystallise or unmix. VASP then calculated the cells in r²SCAN+rVV10 at one k-point, without spin. A cell counts as relaxed if no force is over 0.15 eV/Å. A learned potential proposes how the ions follow a strain or a field, and directions in which it slides are pinned. That can leave one cell's modulus a fifth too high. The moduli are Voigt's averages, an upper bound. Neighbours are counted within 1.32 times the cation's usual distance to its three nearest anions, and their means are over the cations. The mean bond length averages each kind of bond's median. The formation energy is from the elements' crystals and molecules, whose runs had their own cutoff and k-meshes, with no correction. The electrons' responses are plain r²SCAN's. ε∞ is from our DFT code, by perturbation theory on a 3×3×3 mesh, with the cells as VASP had relaxed them. The ions' part of κ is VASP's, with Born charges from a finite field at one k-point. The spectrum is VASP's, of independent electrons on a 3×3×3 mesh, with the empty bands raised by HSE06's shift. Tauc's line is fitted where α is 30,000 to 200,000 per cm, and no gap is given where it ends well below the cells' lowest transitions. The index is at 633 nm, from our DFT code's ε∞, with that spectrum's dispersion.", "check_against_measurements": {"summary": "Against measurements on dense films and bulk glasses of oxides and oxynitrides, this method's mean error, and its root-mean-square error in a change, were: density 1% low and 5% (45 cases); Young's modulus 18% low and 21% (29 cases); index 1% high and 3% (34 cases); dielectric constant κ 3% low and 37% (76 cases); Tauc gap 13% low and 23% (31 cases, and 1 with no value). Over amorphous materials of all sorts, they were 1% high and 2% for 50 bond lengths, and 1% high and 13% for 53 coordination numbers. No formation energy or thermal conductivity was compared. Those cases had ε∞ from VASP's finite field at one k-point, so the index and κ with our DFT code's ε∞ haven't been compared with measurements.", "properties": {"density": {"bar": "met", "least_change_taken_as_resolved": "12%"}, "Young's modulus": {"bar": "missed, with an error in a change of 21% (23% among films), against a bar of 11% and 64% for predicting no change", "least_change_taken_as_resolved": "26%"}, "refractive index": {"bar": "missed, with an error in a change of 4.1% among films, against a bar of 3.5% and 19% for predicting no change", "least_change_taken_as_resolved": "7%"}, "dielectric constant κ": {"bar": "missed, with an error in a change of 37% (45% among films), against a bar of 15% and 90% for predicting no change", "least_change_taken_as_resolved": "57%"}, "mean bond length": {"bar": "missed, with an error in a change of 2.7% among films, against a bar of 2% and 22% for predicting no change", "least_change_taken_as_resolved": "4%"}, "mean coordination number": {"bar": "missed, with an error in a change of 13% (15% among films), against a bar of 10% and 69% for predicting no change", "least_change_taken_as_resolved": "17%"}}}, "atoms_in_the_cell": {"In": 22, "O": 65, "Sn": 16}, "density_g_per_cm3": 6.788, "youngs_modulus_gpa": 110.729, "mean_coordination": 5.763, "mean_bond_length_angstrom": 2.128, "formation_energy_ev_per_atom": -1.766, "static_dielectric_constant": 15.64, "refractive_index": 2.18, "bulk_modulus_gpa": 106.135, "shear_modulus_gpa": 41.749, "electronic_dielectric_constant": 4.459, "hse06_gap_between_levels_at_gamma_ev": 2.256, "failures": [], "structure_from_the_learned_potential": {"cubic_cell_side_angstrom": 11.026, "positions_angstrom": {"In": [[3.487, 0.913, 3.208], [10.038, 2.298, 4.239], [2.138, 8.133, 7.284], [10.006, 3.018, 1.01], [4.303, 3.604, 0.743], [10.798, 0.189, 7.544], [5.068, 6.497, 9.156], [5.691, 9.402, 2.87], [2.091, 9.085, 1.212], [10.472, 5.618, 8.335], [0.785, 10.294, 4.476], [4.844, 6.457, 1.71], [3.766, 9.951, 9.715], [4.453, 10.787, 6.259], [10.081, 7.085, 1.289], [6.734, 1.926, 5.902], [2.812, 7.603, 4.048], [7.552, 5.538, 6.743], [1.957, 2.175, 6.079], [1.93, 6.403, 10.522], [1.334, 0.972, 1.031], [6.965, 1.603, 2.656]], "O": [[3.106, 4.035, 5.017], [5.868, 10.196, 0.804], [2.648, 3.514, 7.614], [5.663, 4.405, 9.376], [0.333, 2.068, 10.644], [10.578, 3.405, 8.048], [0.118, 10.065, 0.569], [6.937, 9.995, 9.494], [1.487, 5.952, 3.949], [3.639, 9.557, 7.682], [7.009, 6.802, 10.11], [1.479, 1.282, 8.011], [3.486, 7.099, 6.019], [1.894, 10.591, 2.769], [3.275, 2.915, 10.044], [6.123, 4.766, 1.197], [3.843, 4.629, 2.61], [8.884, 1.171, 7.567], [7.07, 5.377, 4.566], [8.265, 1.17, 4.624], [1.054, 2.714, 4.269], [3.086, 6.426, 8.467], [4.837, 6.536, 3.968], [10.495, 1.231, 2.209], [6.992, 8.573, 4.55], [4.392, 9.155, 4.819], [1.962, 8.531, 10.066], [10.006, 9.798, 3.503], [7.665, 10.497, 2.789], [4.788, 0.714, 9.472], [9.629, 10.361, 9.18], [2.692, 2.383, 1.998], [9.93, 4.445, 4.623], [10.517, 7.111, 9.977], [3.781, 5.705, 0.084], [8.23, 0.895, 0.669], [6.604, 10.81, 6.415], [0.579, 9.274, 7.89], [0.882, 4.858, 9.731], [5.11, 4.945, 6.445], [4.863, 8.262, 10.263], [2.809, 0.505, 5.184], [8.829, 8.762, 0.661], [9.148, 9.694, 6.445], [0.03, 0.817, 5.583], [8.771, 5.485, 1.228], [4.791, 1.881, 6.823], [5.678, 2.014, 1.013], [3.692, 8.243, 2.272], [6.848, 2.002, 9.058], [8.392, 5.051, 8.733], [5.884, 2.789, 4.137], [8.628, 3.33, 10.548], [2.902, 10.808, 0.368], [1.154, 8.363, 5.16], [7.743, 3.469, 6.747], [6.329, 7.22, 7.307], [6.449, 7.731, 1.819], [9.675, 6.811, 3.439], [1.066, 6.015, 6.773], [9.494, 6.446, 6.587], [5.357, 0.327, 3.561], [1.102, 7.249, 1.33], [0.413, 4.298, 1.8], [8.56, 3.129, 2.688]], "Sn": [[8.325, 10.079, 4.676], [9.378, 10.534, 1.615], [6.797, 8.568, 0.012], [3.052, 5.248, 6.742], [8.636, 2.949, 8.501], [7.98, 10.414, 7.903], [7.422, 4.94, 10.697], [10.959, 9.029, 9.794], [4.817, 2.613, 8.697], [5.509, 7.646, 5.563], [1.333, 2.983, 9.168], [1.879, 4.12, 3.122], [5.065, 4.546, 4.431], [10.851, 6.3, 5.082], [8.544, 5.098, 3.258], [6.456, 0.732, 10.672]]}}, "structure_relaxed_by_dft": {"cubic_cell_side_angstrom": 11.016, "positions_angstrom": {"In": [[3.499, 0.922, 3.224], [10.026, 2.298, 4.236], [2.138, 8.119, 7.279], [9.988, 3.017, 1.005], [4.298, 3.598, 0.747], [10.79, 0.203, 7.543], [5.065, 6.486, 9.146], [5.684, 9.391, 2.868], [2.097, 9.084, 1.209], [10.459, 5.622, 8.322], [0.79, 10.288, 4.474], [4.842, 6.46, 1.696], [3.77, 9.932, 9.707], [4.452, 10.776, 6.259], [10.075, 7.086, 1.286], [6.722, 1.927, 5.891], [2.8, 7.592, 4.035], [7.53, 5.532, 6.743], [1.956, 2.175, 6.081], [1.934, 6.389, 10.515], [1.334, 0.978, 1.041], [6.958, 1.6, 2.652]], "O": [[3.112, 4.033, 5.015], [5.858, 10.192, 0.803], [2.652, 3.509, 7.616], [5.659, 4.394, 9.368], [0.329, 2.066, 10.637], [10.571, 3.393, 8.036], [0.12, 10.049, 0.571], [6.934, 9.981, 9.485], [1.483, 5.941, 3.952], [3.656, 9.524, 7.673], [7.013, 6.795, 10.098], [1.484, 1.281, 8.016], [3.48, 7.088, 6.008], [1.91, 10.585, 2.768], [3.262, 2.915, 10.044], [6.127, 4.763, 1.205], [3.833, 4.641, 2.603], [8.874, 1.165, 7.567], [7.062, 5.356, 4.556], [8.259, 1.167, 4.622], [1.051, 2.724, 4.276], [3.081, 6.413, 8.46], [4.84, 6.537, 3.963], [10.487, 1.229, 2.216], [6.991, 8.555, 4.551], [4.376, 9.156, 4.81], [1.966, 8.514, 10.052], [10.005, 9.78, 3.502], [7.657, 10.484, 2.784], [4.78, 0.711, 9.458], [9.618, 10.344, 9.178], [2.7, 2.386, 2.007], [9.92, 4.45, 4.616], [10.492, 7.115, 9.958], [3.783, 5.691, 0.074], [8.231, 0.891, 0.658], [6.597, 10.797, 6.411], [0.593, 9.281, 7.88], [0.869, 4.856, 9.727], [5.119, 4.938, 6.444], [4.856, 8.242, 10.271], [2.805, 0.507, 5.188], [8.818, 8.756, 0.664], [9.142, 9.67, 6.44], [0.026, 0.823, 5.579], [8.778, 5.472, 1.212], [4.776, 1.878, 6.813], [5.672, 2.014, 1.008], [3.694, 8.241, 2.263], [6.838, 2.0, 9.039], [8.389, 5.048, 8.724], [5.85, 2.78, 4.126], [8.602, 3.308, 10.538], [2.886, 10.81, 0.343], [1.141, 8.349, 5.156], [7.739, 3.466, 6.732], [6.312, 7.222, 7.31], [6.453, 7.723, 1.82], [9.661, 6.817, 3.429], [1.061, 6.002, 6.767], [9.469, 6.45, 6.577], [5.366, 0.326, 3.573], [1.107, 7.243, 1.335], [0.41, 4.298, 1.797], [8.545, 3.127, 2.686]], "Sn": [[8.32, 10.064, 4.67], [9.373, 10.523, 1.618], [6.794, 8.56, 0.013], [3.053, 5.239, 6.736], [8.626, 2.948, 8.49], [7.973, 10.4, 7.891], [7.417, 4.933, 10.685], [10.961, 9.026, 9.782], [4.799, 2.608, 8.69], [5.497, 7.652, 5.56], [1.329, 2.984, 9.167], [1.877, 4.117, 3.118], [5.06, 4.548, 4.421], [10.832, 6.307, 5.075], [8.534, 5.097, 3.247], [6.456, 0.734, 10.656]]}}, "run_times": ["r²SCAN response to a field in our DFT code, 4 runs (103 atoms): 29 to 44 s each on one H100."]}